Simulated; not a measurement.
{"material": "amorphous Si₈₉N₁₁ at 2.247 g/cm³", "nominal_atomic_percent": {"N": 11.0, "Si": 89.0}, "how_its_cells_were_made": "Learned potentials (NEPs) cooled 6 melts of about 100 atoms (starting temperature 2500 to 3100 K) at 4.4 to 21 K/ps, at the stated density. Of several coolings of each, the amorphous one of lowest energy was annealed by the learned potential PET-MAD. The amorphous ones were 4 from NEP89 and 2 from the NEP fitted to PBEsol. VASP, in r²SCAN+rVV10 without spin, then relaxed each glass's atoms at 0 K. Springs hindered gas molecules from forming while it was hot. The density is an input. So fast a quench leaves far more dangling bonds than a real film has, and the composition may really crystallise or unmix.", "cell": "Number 2 of 6. One cell's values scatter about the glass's.", "atoms_in_the_cell": {"N": 10, "Si": 88}, "structure": {"method": "A learned potential's quench, last relaxed in r²SCAN+rVV10 by our DFT code.", "cubic_cell_side_angstrom": 12.45, "positions_angstrom": {"N": [[10.78, 4.38, 2.15], [0.62, 12.08, 10.63], [1.19, 7.98, 1.67], [10.85, 10.67, 9.03], [3.48, 6.35, 0.91], [11.88, 11.57, 2.76], [1.15, 5.01, 1.91], [7.24, 3.25, 4.91], [7.97, 6.1, 4.63], [3.34, 5.8, 10.53]], "Si": [[4.18, 1.84, 1.07], [11.28, 7.94, 11.43], [10.28, 11.55, 12.22], [0.84, 8.51, 3.33], [4.56, 6.32, 2.31], [3.7, 4.8, 9.13], [3.36, 12.1, 0.53], [1.72, 6.45, 1.04], [0.83, 2.73, 9.89], [0.28, 5.36, 7.13], [4.98, 3.46, 11.93], [7.17, 0.41, 8.53], [5.73, 12.43, 4.31], [6.58, 6.92, 5.31], [4.12, 6.49, 7.58], [1.64, 0.58, 9.54], [8.64, 9.87, 5.98], [0.24, 10.99, 6.18], [11.26, 1.83, 9.04], [8.88, 4.08, 7.39], [12.12, 8.69, 1.04], [3.97, 0.54, 9.54], [8.06, 6.26, 2.89], [4.97, 12.29, 7.55], [2.81, 11.76, 2.99], [7.6, 1.31, 0.34], [12.08, 10.96, 1.11], [7.9, 12.03, 5.16], [7.6, 8.5, 2.44], [10.42, 3.97, 10.1], [1.84, 7.19, 7.75], [5.98, 7.41, 11.3], [4.72, 11.33, 11.12], [8.46, 4.52, 5.15], [10.06, 9.29, 9.83], [11.35, 12.04, 10.11], [10.24, 2.19, 6.92], [11.16, 2.23, 4.71], [8.54, 10.25, 11.39], [12.35, 4.35, 11.36], [4.94, 5.31, 5.81], [4.94, 2.84, 9.67], [0.79, 0.55, 7.34], [0.68, 10.89, 3.76], [5.22, 8.57, 8.0], [2.56, 8.07, 4.74], [7.32, 3.0, 3.19], [7.21, 3.63, 0.06], [4.41, 1.38, 5.83], [0.58, 1.78, 1.38], [3.34, 5.83, 4.22], [4.46, 8.97, 10.25], [7.33, 6.25, 9.7], [1.07, 12.32, 12.33], [7.77, 8.36, 0.12], [6.9, 2.8, 8.24], [9.76, 3.56, 3.36], [5.58, 8.22, 3.46], [9.05, 0.25, 7.07], [9.5, 6.71, 12.3], [1.92, 9.3, 6.7], [4.17, 10.2, 6.64], [9.51, 0.56, 1.43], [6.49, 4.84, 1.97], [4.32, 5.76, 11.95], [2.48, 7.3, 10.07], [9.09, 7.44, 8.63], [1.86, 4.25, 3.35], [10.5, 10.85, 7.27], [2.11, 2.25, 6.38], [8.56, 11.49, 2.96], [4.11, 9.92, 4.22], [0.55, 3.69, 5.19], [7.41, 8.22, 7.11], [8.55, 4.9, 11.12], [11.04, 7.99, 3.04], [11.45, 0.83, 2.79], [10.16, 6.03, 2.01], [0.69, 6.55, 11.35], [10.52, 5.52, 8.28], [2.52, 1.95, 2.69], [12.28, 4.01, 1.26], [7.04, 12.09, 10.94], [5.94, 3.17, 6.08], [6.13, 1.19, 2.19], [9.32, 9.39, 3.74], [6.23, 11.16, 2.33], [1.8, 3.85, 8.15]]}}, "density": {"method": "It's an input.", "g_per_cm3": 2.25}, "pressure": {"method": "The static pressure at that density, in r²SCAN+rVV10 by our DFT code.", "known_error": "It was within 1.5 GPa of VASP's in 19 films. It depends on the quench, and isn't a prediction of a deposited film's stress.", "gpa": -2.1}, "thermal_conductivity": {"method": "Calculated by the harmonic theory of Allen and Feldman, in r²SCAN+rVV10 without spin, by our plane-wave PAW DFT code. That relaxed the cell's atoms again at its volume, to 0.003 eV/Å, and found its force constants by perturbation theory, at 500 eV and the k-point (¼, ¼, ¼). They were interpolated to 4×4×4 wavevectors. The long-ranged forces of the Born charges are left out in this cell, where the filled and empty levels at that k-point, which may be a defect's, lie within 0.5 eV, and the levels there are smeared by 0.05 eV. A mode's diffusivity sums its couplings to the others by the heat flux, and we gave that sum's delta function a Gaussian's standard deviation of 1.1 meV, which is four spacings of the lower half of the modes. The modes have Bose–Einstein statistics, and the structure is frozen at every temperature. Anharmonicity, the long free paths of sound waves, any electrons' heat and a film's interfaces are left out.", "known_error": "It failed its check, and can read far too low. For 17 films of silicon nitride, silicon and carbon at room temperature, it gave a median 0.7 of the measured value, and 0.4 to 1.0 for eight in ten. It told them apart no better than one constant does. Hydrogenated silicon came out at a third of the measured value, and a bulk diamond-like carbon at under a tenth. Three carbon films read 0.8 to 1.5 at room temperature, and 0.4 to 0.9 at 100 K.", "cautions": ["Some of these results are doubtful; see the notes after them."], "at_300_k_w_per_m_k": 0.686, "along_x_y_and_z_at_300_k_w_per_m_k": [0.689, 0.673, 0.695], "by_temperature_w_per_m_k": {"100 K": 0.411, "150 K": 0.542, "200 K": 0.616, "250 K": 0.659, "300 K": 0.686, "400 K": 0.715, "500 K": 0.73, "600 K": 0.739}, "notes_on_the_results": {"cautions": ["In this cell, halving or doubling the Gaussian changes the value at 100 K by 15%."]}}, "run_times": ["r²SCAN+rVV10 relaxation, perturbation theory and Allen–Feldman sums in our DFT code (98 atoms): 1,454 s on 16 vCPUs (AMD EPYC)."]}